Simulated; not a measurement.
{"formula": "Sr3CaMn2O8", "space_group": "P4mm", "property": "electronic permittivity and Born charges", "method": {"name": "HSE06 perturbation theory, with the ions held, on the structure from r²SCAN+U (U = 1.7 eV on Mn), in its magnetic order and averaged over that order's domains", "program": "dft", "known_error": "In our tests of HSE06 on 15 magnetic insulators, beside four in which it gave no value or didn't finish, the electronic permittivity was typically 6% from the measured one, and no crystal's mean error was much over 10%, except in two compounds of Eu, whose values were 20 and 51% too high."}, "notes": ["The indices and the reflectance, at normal incidence, hold well below the gap and above the vibrations, and the polarisability is by Clausius and Mossotti's relation. A single permittivity is a mean over directions, and the single index and the reflectance follow from the mean electronic permittivity. The principal indices are listed lowest first, and the birefringence is their spread.", "Tensors have x along a and y in the plane of a and b, and a Born tensor is that of the atom at its site's listed position, with a row for each direction of the field. An element's sites are numbered in the structure's order.", "The structure's stability wasn't tested in HSE06.", "The remaining notes are on the crystal's structure and ground state.", "In our tests on oxides, the gap in r²SCAN with a U missed measured ones by 0.5 eV on average, and was about as often too wide as too narrow.", "r²SCAN+U can choose the wrong magnetic order, or give one to a crystal that really has none."], "caution": "Some of these results are doubtful; see the notes after them.", "structure": {"cell": {"a": 3.765, "c": 12.336}, "sites": [["Sr", "1a", 0, 0, 0], ["Sr", "1a", 0, 0, 0.292], ["Sr", "1b", 0.5, 0.5, 0.5061], ["Ca", "1b", 0.5, 0.5, 0.7916], ["Mn", "1a", 0, 0, 0.6535], ["Mn", "1b", 0.5, 0.5, 0.1448], ["O", "1a", 0, 0, 0.4952], ["O", "1a", 0, 0, 0.8066], ["O", "1b", 0.5, 0.5, 0.3029], ["O", "1b", 0.5, 0.5, 0.9855], ["O", "2c", 0.5, 0, 0.1457], ["O", "2c", 0.5, 0, 0.6557]], "relaxed_in": "r²SCAN+U (U = 1.7 eV on Mn)", "starting_structure": "a calculated one from the Materials Project"}, "values": {"electronic_permittivity": 4.97, "refractive_index": 2.23, "principal_refractive_indices": [2.186, 2.25, 2.25], "birefringence": 0.064, "reflectance_below_the_gap": 0.145, "electronic_polarisability_Å3_per_formula_unit": 23.8, "electronic_permittivity_tensor": [[5.06, 0, 0], [0, 5.06, 0], [0, 0, 4.78]], "born_charges_e": [{"site": "Sr1", "mean": 2.48, "tensor": [[2.39, 0, 0], [0, 2.39, 0], [0, 0, 2.67]]}, {"site": "Sr2", "mean": 2.5, "tensor": [[2.42, 0, 0], [0, 2.42, 0], [0, 0, 2.67]]}, {"site": "Sr3", "mean": 2.54, "tensor": [[2.43, 0, 0], [0, 2.43, 0], [0, 0, 2.75]]}, {"site": "Ca", "mean": 2.49, "tensor": [[2.37, 0, 0], [0, 2.37, 0], [0, 0, 2.72]]}, {"site": "Mn1", "mean": 5.58, "tensor": [[6.33, 0, 0], [0, 6.33, 0], [0, 0, 4.1]]}, {"site": "Mn2", "mean": 5.58, "tensor": [[6.45, 0, 0], [0, 6.45, 0], [0, 0, 3.85]]}, {"site": "O1", "mean": -2.47, "tensor": [[-1.89, 0, 0], [0, -1.89, 0], [0, 0, -3.61]]}, {"site": "O2", "mean": -2.39, "tensor": [[-1.77, 0, 0], [0, -1.77, 0], [0, 0, -3.63]]}, {"site": "O3", "mean": -2.4, "tensor": [[-1.87, 0, 0], [0, -1.87, 0], [0, 0, -3.47]]}, {"site": "O4", "mean": -2.41, "tensor": [[-1.86, 0, 0], [0, -1.86, 0], [0, 0, -3.52]]}, {"site": "O5", "mean": -2.89, "tensor": [[-1.68, 0, 0], [0, -5.87, 0], [0, 0, -1.12]]}, {"site": "O6", "mean": -2.86, "tensor": [[-5.77, 0, 0], [0, -1.68, 0], [0, 0, -1.14]]}]}, "ground_state": {"method": "r²SCAN+U", "program": "dft", "energy_above_hull_meV_per_atom": 14, "magnetic_order": "antiferromagnetic"}, "notes_on_the_results": {"notes": ["Where the gap without exact exchange is narrow or closed, as it is here, HSE06's electronic permittivity can be far off."]}, "run_times": {"this_property": ["HSE06 single point (28 atoms, 32 k-points, spin-polarised): 41 s on 16 vCPUs (AMD EPYC).", "HSE06 DFPT permittivity and Born charges with their ground state (28 atoms, 32 k-points, spin-polarised): 31 min on 32 vCPUs (AMD EPYC).", "Together these used 17 vCPU-hours."]}}